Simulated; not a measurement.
{"formula": "LaHfNbIr2", "space_group": "I-4m2", "property": "plasma frequency and Fermi velocity", "method": {"name": "r²SCAN", "program": "The DFT code and BoltzTraP2 26.3.1", "known_error": "In our tests on 28 metals, its plasma frequencies missed the measured ones by 13% in the median and were mostly too high, most of all in the magnets Fe and FeSn, at 1.7 and 2.6 times the measured."}, "notes": ["BoltzTraP2 interpolated the bands from 399 irreducible k-points. The sums over the Fermi surface are at 300 K, without spin–orbit coupling. The plasma frequency is Drude's, unscreened. All electrons are taken to have one mean free path λ, which isn't calculated. Correlations that make electrons heavier are left out."], "values": {"plasma_frequency_eV": 3.86, "rms_fermi_velocity_1e5_m_per_s": 4.87, "resistivity_times_mean_free_path_1e-16_ohm_m2": 16.6, "lowest_plasma_frequency_eV": 2.57, "highest_plasma_frequency_eV": 4.36, "resistivity_times_mean_free_path_along_best_axis_1e-16_ohm_m2": 13.2, "resistivity_times_mean_free_path_along_worst_axis_1e-16_ohm_m2": 34.2}, "structure": {"cell": {"a": 4.504, "c": 10.736}, "sites": [["La", "2a", 0, 0, 0], ["Hf", "2c", 0, 0.5, 0.25], ["Nb", "2d", 0, 0.5, 0.75], ["Ir", "4e", 0, 0, 0.376]], "relaxed_in": "r²SCAN", "starting_structure": "a calculated one from the Alexandria database"}, "ground_state": {"method": "r²SCAN", "program": "dft", "energy_above_hull_meV_per_atom": 17, "magnetic_order": "none"}, "notes_on_the_results": {"notes": ["The plasma frequency is 4.36 eV in the ab plane and 2.57 along c, with a root mean square of 3.86. On their own k-mesh, these sums have 0.52 states per eV and atom at the Fermi level.", "The resistivity times λ is 13.2 × 10⁻¹⁶ Ω m² in the ab plane and 34.2 along c, with a harmonic mean of 16.6."]}, "run_times": {"this_property": ["r²SCAN single point with band energies, 5 runs (5 atoms, 400 k-points): from 17 s (bands at 66 k-points) to 41 s (bands at 399 k-points) on 4 vCPUs (AMD EPYC), summing to 2.6 min.", "BoltzTraP2, band interpolation and Boltzmann transport, 3 runs (5 atoms, 4 bands): from 5 s (66 irreducible k-points) to 7 s (399 irreducible k-points) on 4 vCPUs (AMD EPYC), summing to 18 s.", "Together these used 12 vCPU-minutes."]}}